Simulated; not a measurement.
{"formula": "C9H6EuN3O7", "space_group": "P-1", "property": "one free layer's structure and bands, and the energy to peel it off the crystal", "method": {"name": "r²SCAN+rVV10, with HSE06 for the gap that is marked so", "program": "dft", "known_error": "Layers with moments or a Hubbard U are all but untested against measurement, and in our tests of r²SCAN+rVV10 on others its exfoliation energies lay within the wide scatter of measurements for three crystals and 35% under the one measurement for a fourth, the gaps of 11 monolayers were on average a fifth narrower than tunnelling spectra give on a substrate (which itself narrows them), and the ionisation energies of three dichalcogenides were within 0.15 eV of the usual values on a substrate, so that with the narrow gaps their affinities came out 0.4 to 0.6 eV too large, while wide-gap BN's ionisation energy was 1.5 eV too small. Those tests were all without HSE06."}, "notes": ["The layers touch through hydrogen atoms and may be held by hydrogen bonds, which hold none of the crystals in our tests.", "Here k is in the reciprocal vectors of the layer's cell.", "The f electrons may fill other orbitals in each run in HSE06, which isn't checked, so those gaps are less sure.", "The layer's values leave out spin–orbit coupling.", "The free layer keeps the order of spins that it has within the crystal, and no other was tried.", "With f moments and little or no gap, the free layer can settle with other f orbitals filled than the crystal has, which isn't checked directly, and which probably made an exfoliation energy about 75% too large in one test.", "The shortest contact between the crystal's layers is O–H.", "The layer was relaxed with about 14 Å of vacuum between its images, keeping its symmetry, and wasn't tested for distortions or unstable vibrations. Its cell is converged to about 0.3% by its stress, with any steps made between relaxations in fixed cells.", "The space group and the ground state are the bulk crystal's, as are the sizes of the errors in the later notes, though their warnings about the method hold for the layer too.", "The remaining notes are on the crystal's structure and ground state.", "r²SCAN puts Eu's filled 4f levels too high, which narrows the gap of a compound of divalent Eu or closes it, and its volume can be 5% too small. It also binds trivalent Eu too weakly, by about 0.6 eV for each Eu atom beyond its usual error, in our test against measurement.", "Beside the open 4f shell of trivalent Ce, Eu or Yb, the gap in r²SCAN+rVV10 usually opens at the 4f levels, and was 4 to 8 times too narrow in our tests on five oxides.", "r²SCAN+rVV10 can choose the wrong magnetic order, or give one to a crystal that really has none."], "caution": "Some of these results are doubtful; see the notes after them.", "values": {"exfoliation_energy_meV_per_Å2": 41.4, "exfoliation_energy_meV_per_atom": 43, "layer_band_gap_eV": 0.21, "layer_gap_is_direct": null, "layer_least_direct_gap_within_one_spin_eV": 0.22, "layer_least_direct_gap_at": "Γ", "layer_band_gap_hse06_eV": 1.62, "layer_ionisation_energy_eV": 5.47, "layer_electron_affinity_eV": 5.25, "layer_magnetic_order": "ferromagnetic", "layer_net_moment_μB_per_formula_unit": 6.0, "layer_thickness_between_outermost_nuclei_Å": 13.58, "layer_strain_when_freed_percent": {"least": -1.3, "greatest": 1.0}, "layer_spacing_in_the_crystal_Å": 9.94, "shortest_contact_between_layers_Å": 1.83}, "structure": {"free_layer": {"layer_group_in_its_standard_setting": "p-1", "cell": {"a": 6.938, "b": 7.975, "gamma": 102.68}, "columns": ["element", "x", "y", "height_Å", "moment_within_its_sphere_μB"], "atoms": [["Eu", 0.8109, 0.7994, -0.826, 6.06], ["Eu", 0.189, 0.2006, 0.826, 6.06], ["C", 0.8624, 0.0359, -5.843, 0.0], ["C", 0.8158, 0.8593, -5.713, 0.0], ["C", 0.967, 0.324, -4.753, 0.0], ["C", 0.9217, 0.1355, -4.706, 0.0], ["C", 0.8248, 0.7869, -4.448, 0.0], ["C", 0.933, 0.0519, -3.49, 0.0], ["C", 0.9954, 0.1537, -2.3, 0.0], ["C", 0.5047, 0.0435, -0.701, 0.0], ["C", 0.1011, 0.5489, -0.281, 0.0], ["C", 0.8989, 0.4511, 0.281, 0.0], ["C", 0.4953, 0.9565, 0.701, 0.0], ["C", 0.0046, 0.8463, 2.3, 0.0], ["C", 0.067, 0.9481, 3.49, 0.0], ["C", 0.1752, 0.2131, 4.448, 0.0], ["C", 0.0783, 0.8645, 4.706, 0.0], ["C", 0.033, 0.676, 4.753, 0.0], ["C", 0.1842, 0.1407, 5.713, 0.0], ["C", 0.1376, 0.9641, 5.843, 0.0], ["O", 0.956, 0.4115, -5.747, -0.01], ["O", 0.5147, 0.6286, -1.992, 0.0], ["O", 0.5962, 0.9821, -1.593, -0.02], ["O", 0.0089, 0.0767, -1.173, -0.04], ["O", 0.1013, 0.6789, -0.991, -0.01], ["O", 0.4209, 0.1662, -0.831, -0.01], ["O", 0.7501, 0.5089, -0.023, -0.01], ["O", 0.2499, 0.4911, 0.023, -0.01], ["O", 0.5792, 0.8338, 0.831, -0.01], ["O", 0.8987, 0.3211, 0.991, -0.01], ["O", 0.9911, 0.9233, 1.173, -0.04], ["O", 0.4037, 0.0179, 1.593, -0.02], ["O", 0.4853, 0.3714, 1.992, 0.0], ["O", 0.0439, 0.5885, 5.747, -0.01], ["N", 0.023, 0.3982, -3.532, -0.01], ["N", 0.8825, 0.8796, -3.357, -0.01], ["N", 0.0363, 0.3216, -2.343, -0.03], ["N", 0.9637, 0.6784, 2.343, -0.03], ["N", 0.1175, 0.1204, 3.357, -0.01], ["N", 0.977, 0.6018, 3.532, -0.01], ["H", 0.8539, 0.0998, -6.79, 0.0], ["H", 0.7707, 0.7756, -6.56, 0.0], ["H", 0.7812, 0.6487, -4.319, 0.0], ["H", 0.0606, 0.5281, -3.491, 0.0], ["H", 0.438, 0.7148, -2.131, 0.0], ["H", 0.4364, 0.5522, -1.33, 0.0], ["H", 0.5636, 0.4478, 1.33, 0.0], ["H", 0.562, 0.2852, 2.131, 0.0], ["H", 0.9394, 0.4719, 3.491, 0.0], ["H", 0.2188, 0.3513, 4.319, 0.0], ["H", 0.2293, 0.2244, 6.56, 0.0], ["H", 0.1461, 0.9002, 6.79, 0.0]], "relaxed_in": "r²SCAN+rVV10"}, "bulk_crystal": {"cell": {"a": 7.02, "b": 7.93, "c": 10.137, "alpha": 92.49, "beta": 100.06, "gamma": 103.52}, "sites": [["Eu", "2i", 0.214, 0.2104, 0.0804], ["C", "2i", 0.0587, 0.8794, 0.2378], ["C", "2i", 0.093, 0.5507, 0.9741], ["C", "2i", 0.1507, 0.7491, 0.4884], ["C", "2i", 0.166, 0.9999, 0.3534], ["C", "2i", 0.2097, 0.9358, 0.4785], ["C", "2i", 0.3026, 0.0536, 0.5904], ["C", "2i", 0.3075, 0.281, 0.4428], ["C", "2i", 0.3503, 0.2292, 0.5726], ["C", "2i", 0.4957, 0.0424, 0.9326], ["O", "2i", 0.013, 0.9399, 0.123], ["O", "2i", 0.0752, 0.6806, 0.9118], ["O", "2i", 0.1818, 0.6767, 0.5945], ["O", "2i", 0.2478, 0.4945, 0.9989], ["O", "2i", 0.4062, 0.1614, 0.9173], ["O", "2i", 0.4215, 0.0174, 0.1523], ["O", "2i", 0.4663, 0.6008, 0.8001], ["N", "2i", -0.0059, 0.2886, 0.7511], ["N", "2i", 0.0543, 0.6542, 0.3712], ["N", "2i", 0.2179, 0.1706, 0.3352], ["H", "2i", -0.0105, 0.5246, 0.3763], ["H", "2i", 0.3365, 0.0072, 0.6884], ["H", "2i", 0.3465, 0.4177, 0.4245], ["H", "2i", 0.3759, 0.6526, 0.74], ["H", "2i", 0.3904, 0.5523, 0.8685], ["H", "2i", 0.4175, 0.3252, 0.6577]], "relaxed_in": "r²SCAN+rVV10", "starting_structure": "a measured one from the Crystallography Open Database"}}, "ground_state": {"method": "r²SCAN+rVV10", "program": "dft", "energy_above_hull_meV_per_atom": 178, "magnetic_order": "ferromagnetic", "kind_of_order_is_decided_in_this_method": false}, "notes_on_the_results": {"notes": ["The layer changes its shape when it's freed, with atoms moving by up to 0.5 Å.", "The layer's gap comes out indirect, with its valence top at k = (0.5, 0) and its conduction bottom at Γ, but by under 0.1 eV, too little for the method to settle.", "In HSE06, by the DFT code, at the same positions and without spin–orbit coupling, the layer's gap is 1.62 eV. The crystal's gap in HSE06 is 1.94 eV.", "The remaining notes are on the crystal's structure and ground state.", "Its Eu has a moment of about 6 μB, which marks it as trivalent, or nearly so. The real trivalent ion has no moment in its ground state, since its orbital moment, which is left out here, cancels its spin. r²SCAN+rVV10 also puts its one empty majority-spin 4f level at or just above the Fermi level, which closes any real gap or makes it far too narrow.", "The magnetic order is undecided, since the lowest states are too close to rank with confidence."]}, "run_times": {"this_property": ["r²SCAN+rVV10 single point, 5 runs (52 atoms, spin-polarised): from 44 s to 56 s (both of those: 20 k-points, cell with vacuum) on 16 vCPUs (AMD EPYC), summing to 4.2 min.", "r²SCAN+rVV10 relaxation in a fixed cell, 5 runs (52 atoms, 20 k-points, spin-polarised, cell with vacuum): from 86 s (8 steps) to 2.3 min (11 steps) on 16 vCPUs (AMD EPYC), summing to 9.4 min.", "r²SCAN+rVV10 single point with band energies, 2 runs (52 atoms, 20 k-points, spin-polarised, cell with vacuum): 2.1 min (bands at 43 k-points) and 2.7 min (bands at 80 k-points) on 16 vCPUs (AMD EPYC).", "HSE06 single point with band energies, 2 runs (52 atoms, spin-polarised): 89 s (18 k-points, bands at 4 k-points) and 2.0 min (9 k-points, bands at 2 k-points, cell with vacuum) on 32 vCPUs (AMD EPYC).", "Together these used 6.8 vCPU-hours."]}}